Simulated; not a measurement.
{"formula": "KHC5O4S2", "space_group": "P2_1/c", "property": "relaxed structure and formation energy", "method": {"name": "r²SCAN+rVV10", "program": "dft", "known_error": "On molecular and organic crystals with hydrogen in our tests, none with a Hubbard U, it put 14 formation energies 0.1 eV per atom below their measured enthalpies, and made volumes 5% too small, on average. Its competing phases and elements may have used any of our builds. Put on one zero, their energies agreed within 0.13 meV per atom in nine of ten, but about one magnetic run in fifty ended in another state."}, "notes": ["The hull is built from a list of measured and predicted phases of these elements, in the same method. Most of those were relaxed by a learned potential and then loosely by DFT, which in a few left the potential's cell as it was.", "A label such as C1 counts that element's sites, in the structure's order.", "The formation energy is relative to bcc K, H₂ molecules, graphite, O₂ molecules and orthorhombic S₈.", "Our list of phases has no other structure of this formula, so none was compared."], "caution": "Some of these results are doubtful; see the notes after them.", "values": {"formation_energy_eV_per_atom": -0.733, "energy_above_hull_meV_per_atom": 195, "cohesive_energy_eV_per_atom": 5.3, "band_gap_eV": 0.99, "gap_is_direct": true, "least_direct_gap_eV": 0.99, "density_g_per_cm3": 1.99, "volume_Å3_per_atom": 14.67, "magnetic_order": "none", "dimensions_of_bonding": 3, "is_polar": false, "nearest_neighbours_Å": {"H–O": 1.09, "C–O": 1.23, "C–C": 1.35, "C–S": 1.74, "K–O": 2.67}, "neighbours": {"K": "7 O at 2.67 to 2.93 Å and 1 S at 3.65 Å", "H": "2 O at 1.09 and 1.34 Å (174° apart)", "C1 and C2": "2 O at 1.23 to 1.30 Å (122 to 124° apart) and 1 C at 1.48 to 1.49 Å", "C3 and C4": "2 C at 1.36 to 1.49 Å (130° apart) and 1 S at 1.74 Å", "C5": "1 C at 1.35 Å and 2 S at 1.76 Å", "O1": "1 C at 1.25 Å and 3 K (1 at 2.67, 1 at 2.69 and 1 at 2.90 Å)", "O2": "1 C at 1.23 Å and 2 K at 2.70 and 2.76 Å", "O3": "1 C at 1.27 Å, 1 H at 1.34 Å and 1 K at 2.74 Å", "O4": "1 H at 1.09 Å, 1 C at 1.30 Å and 1 K at 2.93 Å", "S1": "2 C at 1.74 and 1.76 Å (95° apart) and 1 K at 3.65 Å", "S2": "2 C at 1.74 and 1.76 Å (95° apart)"}, "shortest_distances_of_other_pairs_Å": {"K–C": 3.07, "K–K": 3.89}, "lowest_mixture_of_other_formulas": [{"formula": "C", "share_of_atoms": 0.327}, {"formula": "K2SO4", "space_group": "Pnma", "share_of_atoms": 0.269, "formation_energy_eV_per_atom": -2.098, "structure_is_from": "the Materials Project"}, {"formula": "CO2", "space_group": "Pa-3", "share_of_atoms": 0.173, "formation_energy_eV_per_atom": -1.384, "structure_is_from": "the Materials Project"}, {"formula": "H2O", "space_group": "R-3", "share_of_atoms": 0.115, "formation_energy_eV_per_atom": -1.067, "structure_is_from": "the Materials Project"}, {"formula": "S", "share_of_atoms": 0.115}], "energy_above_that_mixture_meV_per_atom": 195}, "structure": {"cell": {"a": 8.818, "b": 3.887, "c": 23.551, "beta": 109.1}, "sites": [["K", "4e", 0.0813, 0.0367, 0.1837], ["H", "4e", 0.4665, 0.7478, 0.7952], ["C", "4e", 0.2657, 0.5459, 0.8183], ["C", "4e", 0.3432, 0.0278, 0.6468], ["C", "4e", 0.3906, 0.1012, 0.372], ["C", "4e", 0.4473, 0.6089, 0.1137], ["C", "4e", 0.4942, 0.0804, 0.9739], ["O", "4e", 0.1236, 0.0341, 0.3113], ["O", "4e", 0.1994, 0.5474, 0.1285], ["O", "4e", 0.3074, 0.7413, 0.7827], ["O", "4e", 0.4041, 0.2262, 0.6931], ["S", "4e", 0.3091, 0.2027, 0.9217], ["S", "4e", 0.3377, 0.6848, 0.5472]], "relaxed_in": "r²SCAN+rVV10", "before_relaxation": {"source": "a measured one from the Crystallography Open Database", "space_group": "P2_1/c", "cell": {"a": 8.827, "b": 3.961, "c": 23.923, "beta": 109.03}, "sites": [["K", "4e", 0.0831, 0.0452, 0.1828], ["H", "4e", 0.4883, 0.728, 0.7993], ["C", "4e", 0.2648, 0.5309, 0.8198], ["C", "4e", 0.3418, 0.0186, 0.6454], ["C", "4e", 0.3911, 0.111, 0.3734], ["C", "4e", 0.4468, 0.6188, 0.1124], ["C", "4e", 0.494, 0.078, 0.9745], ["O", "4e", 0.1235, 0.0436, 0.313], ["O", "4e", 0.1986, 0.5581, 0.1273], ["O", "4e", 0.3073, 0.719, 0.7841], ["O", "4e", 0.4025, 0.2123, 0.6908], ["S", "4e", 0.3085, 0.1971, 0.9228], ["S", "4e", 0.3372, 0.6808, 0.5465]]}}, "measured": ["Measured at an unlisted temperature: a = 8.827 Å, b = 3.961 Å, c = 23.923 Å and β = 109.03° (Inorganic Chemistry, 2010; COD 4316167). The relaxed volume is 3.5% smaller. In the measured cell, the relaxed fractional coordinates put every atom but H within 0.10 Å of its measured place, and every H within 0.21 Å. A measured place of H is often rough, above all where it was found with X-rays, which hardly see H and put it too near the atom that it is bonded to."], "notes_on_the_results": {"notes": ["DFT reaches this structure both by itself and after a learned potential has taken the relaxation's first steps. No distortion of lower symmetry was looked for, except any that an order of spins or orbitals brings, so the crystal may be unstable against one.", "Its formula gives only the ratio of its atoms. Judged by their distances, some form C10H2O8S4 groups.", "No moments survive from a start with parallel spins.", "The band gap is direct, at Γ. The valence bands are as high at the zone-boundary point k = (0.5, 0, 0), to within 0.01 eV. Here k is in the reciprocal axes of the conventional cell.", "At its size, the gap in r²SCAN+rVV10 is typically 20 to 40% too narrow, by our tests, and can be under half the real one."]}, "run_times": {"relaxation_and_ground_state": ["The learned potential PET-MAD, first guess at the structure, which DFT may not use (52 atoms): 19 s on 4 vCPUs (AMD EPYC).", "r²SCAN+rVV10 single point, 3 runs (52 atoms): from 14 s (18 k-points, spin-polarised) to 23 s (64 k-points) on 16 vCPUs (AMD EPYC), summing to 53 s.", "r²SCAN+rVV10 relaxation, 3 runs (52 atoms): from 16 s (18 k-points, 2 steps) to 31 s (24 k-points, 9 steps) on 16 vCPUs (AMD EPYC), summing to 68 s.", "r²SCAN+rVV10 single point with band energies, 2 runs (52 atoms, 36 k-points): 21 s (bands at 23 k-points) and 41 s (bands at 62 k-points) on 16 vCPUs (AMD EPYC).", "Together these used 50 vCPU-minutes."]}}